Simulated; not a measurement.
{"formula": "BaCoWO6", "space_group": "C2", "property": "relaxed structure and formation energy", "method": {"name": "r²SCAN+U (U = 2.3 eV on Co and 3 eV on W)", "program": "dft", "known_error": "On oxides and halides with a U in our tests, it missed measured formation enthalpies by 0.03 eV per atom and volumes by 1% on average. Its competing phases and elements may have used any of our builds. Put on one zero, their energies agreed within 0.13 meV per atom in nine of ten, but about one magnetic run in fifty ended in another state."}, "notes": ["A learned potential took the relaxation's first steps, and DFT finished it. No distortion of lower symmetry was looked for, except any that an order of spins or orbitals brings, so the crystal may be unstable against one.", "The values with spin–orbit coupling rest on a further run, with no atom moved and the spins started along c. All the others leave it out.", "The hull is built from a list of measured and predicted phases of these elements, in the same method. Most of those were relaxed by a learned potential and then loosely by DFT, which in a few left the potential's cell as it was.", "The energies of the metals with a U, and of O₂, F₂ and Cl₂, each have a shift that is fitted to measured formation enthalpies.", "A label such as O1 counts that element's sites, in the structure's order.", "The crystal's structure is within 0.1 Å of space group P312.", "The formation energy is relative to bcc Ba, Co's fitted energy, W's fitted energy and O₂'s fitted energy.", "Our list of phases has no other structure of this formula, so none was compared.", "Its gap is called direct or indirect in the zone of the magnetic cell, which is twice as large as the crystal's primitive cell and folds its bands.", "The formation energy isn't corrected for spin–orbit coupling.", "In our tests on oxides, the gap in r²SCAN with a U missed measured ones by 0.5 eV on average, and was about as often too wide as too narrow.", "r²SCAN+U can choose the wrong magnetic order, or give one to a crystal that really has none.", "With a U, an order of the d orbitals can distort a crystal far more than it really does."], "caution": "Some of these results are doubtful; see the notes after them.", "structure": {"cell": {"a": 5.112, "b": 8.775, "c": 5.726, "beta": 90.57}, "sites": [["Ba", "2a", 0, 0, 0], ["Co", "2b", 0, 0.6695, 0.5], ["W", "2b", 0, 0.3329, 0.5], ["O", "4c", 0.1028, 0.5031, 0.6887], ["O", "4c", 0.193, 0.8013, 0.6874], ["O", "4c", 0.2008, 0.1967, 0.6892]], "relaxed_in": "r²SCAN+U (U = 2.3 eV on Co and 3 eV on W)", "before_relaxation": {"source": "a calculated one from the Alexandria database", "space_group": "P312", "cell": {"a": 5.163, "c": 5.801}, "sites": [["Ba", "1a", 0, 0, 0], ["Co", "1d", "1/3", "2/3", 0.5], ["W", "1f", "2/3", "1/3", 0.5], ["O", "6l", 0.0066, 0.397, 0.6887]]}}, "values": {"formation_energy_eV_per_atom": -2.093, "energy_above_hull_meV_per_atom": 121, "band_gap_eV": 1.98, "gap_is_direct": false, "least_direct_gap_eV": 2.09, "density_g_per_cm3": 6.16, "volume_Å3_per_atom": 14.27, "magnetic_order": "antiferromagnetic", "kind_of_order_is_decided_in_this_method": true, "net_moment_μB_per_formula_unit": 0.0, "band_gap_with_spin_orbit_eV": 1.97, "dimensions_of_bonding": 3, "is_polar": false, "nearest_neighbours_Å": {"Co–O": 1.86, "W–O": 1.91, "Ba–O": 2.69}, "neighbours": {"Ba": "6 O at 2.69 Å [BaO₆ octahedron, angles 80 to 100°; 6 more O at 3.54 to 3.58 Å]", "Co": "6 O (2 at 1.86, 2 at 1.89 and 2 at 1.90 Å) [CoO₆ octahedron, angles 79 to 103°]", "W": "6 O (4 at 1.91 and 2 at 1.93 Å) [WO₆ octahedron, angles 77 to 102°]", "O1": "1 Co at 1.89 Å, 1 W at 1.91 Å (Co–O–W 102°) and 1 Ba at 2.69 Å", "O2": "1 Co at 1.86 Å, 1 W at 1.93 Å (Co–O–W 101°) and 1 Ba at 2.69 Å", "O3": "1 Co at 1.90 Å, 1 W at 1.91 Å (Co–O–W 101°) and 1 Ba at 2.69 Å"}, "shortest_distances_of_other_pairs_Å": {"Co–W": 2.93}, "lowest_mixture_of_other_formulas": [{"formula": "BaWO4", "space_group": "I4_1/a", "share_of_atoms": 0.667, "formation_energy_eV_per_atom": -2.812, "structure_is_from": "the Materials Project"}, {"formula": "Co3O4", "space_group": "Fd-3m", "share_of_atoms": 0.259, "formation_energy_eV_per_atom": -1.309, "structure_is_from": "the Materials Project"}, {"formula": "O2", "share_of_atoms": 0.074}], "energy_above_that_mixture_meV_per_atom": 121}, "notes_on_the_results": {"notes": ["The crystal's relaxation began in space group P312 with 9 atoms in the primitive cell, and didn't keep that symmetry.", "Through its 6 O, Ba shares corners with 6 Co and 6 W. Through its 6 O, Co shares edges with 3 W, and corners with 6 Ba. Through its 6 O, W shares edges with 3 Co, and corners with 6 Ba.", "Occupations of the d shells' natural orbitals, out of 1 for each spin, with U = 2.3 eV on Co and 3 eV on W: Co, majority 1.00 × 3, 0.55, 0.53 and minority 1.00, 0.99, 0.44, 0.37, 0.20; W, majority 0.40, 0.39, 0.35 × 2, 0.30 and minority 0.40, 0.39, 0.35, 0.34, 0.30.", "The electrons with a U may settle in several states, and this is the lowest that a search found in this cell. The orbitals with a U have less symmetry than the starting structure, and the atoms were free to follow."]}, "run_times": {"relaxation_and_ground_state": ["The learned potential PET-OMat, first guess at the structure, which DFT may not use (9 atoms): 14 s on 4 vCPUs (AMD EPYC).", "r²SCAN+U single point, 22 runs: from 10 s (9 atoms, 72 k-points, light settings) to 37 s (18 atoms, 45 k-points, spin-polarised, light settings) on 4 vCPUs (AMD EPYC), summing to 7.3 min.", "r²SCAN+U single point, 6 runs (18 atoms, spin-polarised): from 17 s (48 k-points, light settings) to 27 s (96 k-points, light settings) on 16 vCPUs (AMD EPYC), summing to 2.2 min.", "r²SCAN+U search for the lowest filling of the orbitals, 3 runs (spin-polarised, light settings): from 17 s (18 atoms, 12 k-points) to 3.4 min (9 atoms, 3×3×3 k-mesh) on 4 vCPUs (AMD EPYC), summing to 4.5 min.", "r²SCAN+U relaxation (9 atoms, 81 k-points, spin-polarised, 7 steps): 44 s on 4 vCPUs (AMD EPYC).", "r²SCAN+U relaxation, 6 runs (9 atoms, spin-polarised): from 15 s (72 k-points, 5 steps) to 24 s (128 k-points, 9 steps) on 16 vCPUs (AMD EPYC), summing to 1.9 min.", "r²SCAN+U single point with band energies, 2 runs (18 atoms, 180 k-points, spin-polarised): 23 s (bands at 12 k-points) and 38 s (bands at 86 k-points) on 16 vCPUs (AMD EPYC).", "r²SCAN+U single point with band energies (18 atoms, 24 k-points, bands at 12 k-points, spin-polarised): 27 s on 4 vCPUs (AMD EPYC).", "r²SCAN+U+SOC single point with band energies (18 atoms, 24 k-points, bands at 12 k-points): 20 s on 16 vCPUs (AMD EPYC).", "Together these used 2.3 vCPU-hours."]}}